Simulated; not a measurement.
{"material": "amorphous Al₆₁Ta₃₀Zr₉ oxide", "family": "amorphous high-κ oxides", "design": {"base": "Al", "second": "Zr", "second_percent": 9, "third": "Ta", "third_percent": 30, "fourth": null, "fourth_percent": 0, "nitrogen": 0}, "nominal_atomic_percent": {"Al": 21.44, "O": 64.85, "Ta": 10.54, "Zr": 3.16}, "method": "One cell of this glass, which learned potentials quenched from the melt and DFT then relaxed. One cell's values scatter about the glass's. Springs kept the hot anions from pairing. So fast a quench leaves more disorder than a real glass has, and the composition may really crystallise or unmix. VASP then calculated the cells in r²SCAN+rVV10 at one k-point, without spin. A cell counts as relaxed if no force is over 0.15 eV/Å. A learned potential proposes how the ions follow a strain or a field, and directions in which it slides are pinned. That can leave one cell's modulus a fifth too high. The moduli are Voigt's averages, an upper bound. Neighbours are counted within 1.32 times the cation's usual distance to its three nearest anions, and their means are over the cations. The mean bond length averages each kind of bond's median. The formation energy is from the elements' crystals and molecules, whose runs had their own cutoff and k-meshes, with no correction. The electrons' responses are plain r²SCAN's. The spectrum is of independent electrons on a finer mesh, with the empty bands raised by HSE06's shift. Tauc's line is fitted where α is 30,000 to 200,000 per cm, and no gap is given where it ends well below the cells' lowest transitions. The index is at 633 nm, from ε∞ in a finite field, with that spectrum's dispersion.", "check_against_measurements": {"summary": "Against measurements on dense films and bulk glasses of oxides and oxynitrides, this method's mean error, and its root-mean-square error in a change, were: density 1% low and 5% (45 cases); Young's modulus 18% low and 21% (29 cases); index 1% high and 3% (34 cases); dielectric constant κ 3% low and 37% (76 cases); Tauc gap 13% low and 23% (31 cases, and 1 with no value). Over amorphous materials of all sorts, they were 1% high and 2% for 50 bond lengths, and 1% high and 13% for 53 coordination numbers. No formation energy or thermal conductivity was compared.", "properties": {"density": {"bar": "met", "least_change_taken_as_resolved": "12%"}, "Young's modulus": {"bar": "missed, with an error in a change of 21% (23% among films), against a bar of 11% and 64% for predicting no change", "least_change_taken_as_resolved": "26%"}, "refractive index": {"bar": "missed, with an error in a change of 4.1% among films, against a bar of 3.5% and 19% for predicting no change", "least_change_taken_as_resolved": "7%"}, "dielectric constant κ": {"bar": "missed, with an error in a change of 37% (45% among films), against a bar of 15% and 90% for predicting no change", "least_change_taken_as_resolved": "57%"}, "Tauc gap": {"bar": "missed, with an error in a change of 23%, against a bar of 9% and 39% for predicting no change", "least_change_taken_as_resolved": "26%"}, "mean bond length": {"bar": "missed, with an error in a change of 2.7% among films, against a bar of 2% and 22% for predicting no change", "least_change_taken_as_resolved": "4%"}, "mean coordination number": {"bar": "missed, with an error in a change of 13% (15% among films), against a bar of 10% and 69% for predicting no change", "least_change_taken_as_resolved": "17%"}}}, "atoms_in_the_cell": {"Al": 21, "O": 65, "Ta": 11, "Zr": 3}, "density_g_per_cm3": 5.803, "youngs_modulus_gpa": 158.88, "mean_coordination": 5.514, "mean_bond_length_angstrom": 1.924, "formation_energy_ev_per_atom": -3.194, "static_dielectric_constant": 13.44, "refractive_index": 1.949, "tauc_gap_ev": 4.705, "bulk_modulus_gpa": 101.837, "shear_modulus_gpa": 64.066, "electronic_dielectric_constant": 3.688, "hse06_gap_between_levels_at_gamma_ev": 4.705, "failures": [], "structure_from_the_learned_potential": {"cubic_cell_side_angstrom": 10.411, "positions_angstrom": {"Al": [[4.452, 7.0, 8.889], [3.177, 3.32, 1.864], [9.145, 0.888, 3.407], [7.945, 3.203, 0.448], [1.67, 0.123, 2.045], [1.11, 9.504, 9.609], [4.793, 5.064, 0.364], [0.727, 2.9, 3.775], [4.256, 1.747, 0.17], [5.298, 9.744, 8.649], [6.959, 1.481, 8.727], [8.379, 2.378, 6.131], [7.436, 6.231, 4.707], [8.584, 3.836, 3.732], [5.637, 2.709, 5.853], [10.107, 3.796, 8.466], [0.103, 5.698, 5.2], [4.469, 6.399, 3.001], [7.328, 5.947, 1.644], [5.546, 8.494, 1.055], [2.395, 7.506, 0.661]], "O": [[5.758, 6.769, 4.202], [7.152, 9.986, 8.355], [2.648, 1.571, 1.248], [0.359, 0.62, 0.056], [0.824, 8.979, 2.714], [5.374, 9.505, 2.449], [0.439, 1.385, 2.747], [4.87, 3.76, 4.413], [4.623, 8.626, 9.944], [8.879, 5.159, 4.964], [9.836, 3.167, 10.219], [5.784, 4.23, 6.798], [0.49, 6.288, 6.796], [9.714, 9.983, 4.565], [3.816, 6.454, 7.23], [1.591, 3.816, 0.938], [1.14, 2.793, 8.351], [0.093, 5.361, 9.256], [5.019, 1.266, 4.896], [10.152, 4.219, 2.752], [8.019, 1.259, 10.279], [9.347, 1.049, 6.817], [8.522, 7.196, 2.257], [5.721, 6.772, 1.543], [2.899, 1.449, 9.321], [4.124, 0.051, 7.425], [1.483, 8.826, 5.591], [1.325, 10.315, 8.017], [7.137, 8.827, 0.394], [7.929, 2.725, 2.272], [1.05, 4.204, 5.169], [5.477, 8.133, 7.751], [7.257, 5.081, 3.219], [9.718, 8.705, 7.189], [7.157, 3.044, 4.728], [3.406, 6.262, 4.652], [3.486, 6.309, 10.285], [6.763, 6.528, 6.388], [4.082, 8.753, 4.933], [5.71, 5.756, 9.33], [6.354, 4.259, 1.098], [8.862, 3.77, 7.272], [9.804, 8.81, 9.754], [4.267, 4.776, 2.243], [8.545, 5.092, 0.648], [8.448, 7.739, 4.906], [0.507, 6.961, 4.01], [8.392, 6.799, 8.295], [7.147, 3.259, 9.247], [5.44, 0.932, 9.585], [6.354, 9.029, 5.631], [3.956, 3.488, 0.12], [7.411, 0.492, 3.854], [9.488, 2.415, 4.531], [1.591, 1.167, 5.839], [3.207, 7.474, 2.344], [2.797, 10.147, 3.366], [2.471, 3.224, 3.495], [1.555, 7.784, 9.12], [4.986, 2.12, 1.957], [6.831, 1.855, 6.965], [9.0, 9.934, 2.099], [0.894, 6.585, 1.131], [2.126, 9.324, 0.635], [3.629, 2.836, 6.622]], "Ta": [[6.009, 3.368, 2.882], [1.291, 2.207, 10.209], [2.341, 8.456, 3.971], [5.761, 10.161, 4.186], [2.774, 1.274, 7.363], [0.042, 5.001, 0.964], [8.574, 9.909, 0.278], [9.558, 8.234, 3.409], [0.25, 10.236, 6.282], [10.348, 7.109, 8.326], [4.894, 7.344, 5.942]], "Zr": [[7.667, 8.409, 7.064], [7.03, 4.934, 8.005], [3.084, 4.28, 5.217]]}}, "structure_relaxed_by_dft": {"cubic_cell_side_angstrom": 10.347, "positions_angstrom": {"Al": [[4.39, 6.898, 8.801], [3.151, 3.291, 1.889], [9.01, 0.955, 3.309], [7.906, 3.156, 0.453], [1.681, 0.132, 2.078], [1.112, 9.476, 9.539], [4.774, 4.992, 0.352], [0.756, 2.85, 3.828], [4.232, 1.689, 0.211], [5.242, 9.666, 8.599], [6.909, 1.473, 8.685], [8.305, 2.355, 6.111], [7.398, 6.212, 4.654], [8.559, 3.825, 3.727], [5.559, 2.716, 5.859], [10.09, 3.77, 8.396], [0.116, 5.678, 5.157], [4.437, 6.35, 2.946], [7.287, 5.889, 1.61], [5.492, 8.397, 1.026], [2.403, 7.487, 0.6]], "O": [[5.718, 6.734, 4.149], [7.124, 9.905, 8.344], [2.625, 1.558, 1.278], [0.3, 0.618, 0.02], [0.832, 8.956, 2.722], [5.345, 9.402, 2.412], [0.428, 1.4, 2.715], [4.835, 3.815, 4.415], [4.548, 8.536, 9.876], [8.823, 5.15, 4.956], [9.803, 3.149, 10.143], [5.751, 4.244, 6.765], [0.527, 6.279, 6.734], [9.616, 9.977, 4.497], [3.779, 6.311, 7.132], [1.597, 3.807, 0.96], [1.195, 2.777, 8.292], [0.149, 5.326, 9.198], [4.945, 1.326, 4.846], [10.117, 4.223, 2.779], [7.96, 1.262, 10.242], [9.238, 1.031, 6.836], [8.462, 7.135, 2.232], [5.675, 6.678, 1.506], [2.874, 1.37, 9.3], [4.103, 0.072, 7.383], [1.462, 8.791, 5.554], [1.3, 10.265, 7.937], [7.09, 8.695, 0.369], [7.955, 2.656, 2.29], [1.055, 4.178, 5.194], [5.393, 8.062, 7.69], [7.219, 5.033, 3.192], [9.664, 8.652, 7.123], [7.104, 3.023, 4.707], [3.345, 6.294, 4.568], [3.448, 6.211, 10.201], [6.736, 6.508, 6.331], [4.043, 8.728, 4.941], [5.69, 5.712, 9.278], [6.333, 4.164, 1.104], [8.826, 3.748, 7.224], [9.77, 8.71, 9.673], [4.257, 4.718, 2.227], [8.498, 5.037, 0.621], [8.395, 7.721, 4.865], [0.515, 6.928, 3.961], [8.359, 6.753, 8.244], [7.119, 3.238, 9.182], [5.412, 0.892, 9.557], [6.307, 9.009, 5.589], [3.933, 3.424, 0.123], [7.299, 0.498, 3.8], [9.43, 2.406, 4.539], [1.547, 1.22, 5.771], [3.207, 7.44, 2.278], [2.836, 10.07, 3.357], [2.479, 3.214, 3.529], [1.615, 7.763, 9.055], [4.961, 2.052, 1.978], [6.747, 1.834, 6.933], [8.912, 9.868, 2.047], [0.886, 6.595, 1.113], [2.105, 9.305, 0.64], [3.636, 2.839, 6.619]], "Ta": [[5.974, 3.311, 2.914], [1.287, 2.184, 10.177], [2.318, 8.357, 3.948], [5.634, 10.116, 4.147], [2.736, 1.289, 7.327], [0.057, 4.99, 0.982], [8.498, 9.821, 0.211], [9.482, 8.226, 3.366], [0.22, 10.198, 6.209], [10.321, 7.072, 8.283], [4.867, 7.289, 5.884]], "Zr": [[7.635, 8.363, 7.002], [7.033, 4.917, 7.957], [3.078, 4.331, 5.269]]}}, "run_times": ["melt and quench on the learned potential PET-MAD-S 1.6 (with VASP's single points, to correct its pressure), 6 runs (99 to 102 atoms): 6,418 to 7,974 s each on 4 vCPUs (AMD EPYC, Intel Xeon).", "r²SCAN+rVV10 relaxation in VASP, 6 runs (99 to 102 atoms): 288 to 785 s each on 16 vCPUs (AMD EPYC, Intel Xeon).", "r²SCAN response to a field in VASP, 4 runs (99 to 102 atoms): 819 to 1,382 s each on 16 vCPUs (AMD EPYC, Intel Xeon).", "r²SCAN+rVV10 force constants in VASP, 4 runs (99 to 102 atoms): 507 to 552 s each on 16 vCPUs (AMD EPYC).", "r²SCAN+rVV10 elastic constants in VASP, 6 runs (99 to 102 atoms): 771 to 1,147 s each on 16 vCPUs (AMD EPYC, Intel Xeon).", "HSE06 levels in VASP, 4 runs (99 to 102 atoms): 159 to 299 s each on 16 vCPUs (AMD EPYC, Intel Xeon).", "r²SCAN optical spectrum in VASP, 4 runs (99 to 102 atoms): 409 to 680 s each on 16 vCPUs (AMD EPYC, Intel Xeon)."]}